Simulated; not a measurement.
{"formula": "La2Pd9Al", "space_group": "Cmmm", "property": "electric field gradients and quadrupole couplings", "method": {"name": "r²SCAN", "program": "our DFT code", "known_error": "In our tests on 74 crystals, 83 quadrupole couplings of various elements lay typically 10% from the measured ones, and within 25% four times in five, though small ones can be far off."}, "notes": ["The gradients are for atoms at rest. Vzz is the tensor's principal value of largest size. A coupling is the size of eQVzz/h, for the isotope's tabulated quadrupole moment Q (Stone, IAEA, INDC(NDS)-0833, 2021). A site's number counts its element's sites in the structure's order."], "caution": "Some of these results are doubtful; see the notes after them.", "values": {"sites": {"La": {"Vzz_1e21_V_per_m2": 11.0, "asymmetry": 0.03, "isotope": "139La", "quadrupole_coupling_size_MHz": 54.8, "highest_NQR_line_MHz": 11.8}, "Pd1": {"Vzz_1e21_V_per_m2": -7.28, "asymmetry": 0.8, "isotope": "105Pd", "quadrupole_coupling_size_MHz": 116, "highest_NQR_line_MHz": 31.8}, "Pd2": {"Vzz_1e21_V_per_m2": -9.28, "asymmetry": 0.97, "isotope": "105Pd", "quadrupole_coupling_size_MHz": 148, "highest_NQR_line_MHz": 39.4}, "Pd3": {"Vzz_1e21_V_per_m2": 9.68, "asymmetry": 0.4, "isotope": "105Pd", "quadrupole_coupling_size_MHz": 154, "highest_NQR_line_MHz": 45.0}, "Pd4": {"Vzz_1e21_V_per_m2": -8.16, "asymmetry": 0.09, "isotope": "105Pd", "quadrupole_coupling_size_MHz": 130, "highest_NQR_line_MHz": 39.0}, "Al": {"Vzz_1e21_V_per_m2": 3.25, "asymmetry": 0.52, "Vzz_axis": "along a", "isotope": "27Al", "quadrupole_coupling_size_MHz": 11.5, "highest_NQR_line_MHz": 3.3}}}, "structure": {"cell": {"a": 5.492, "b": 8.964, "c": 8.94}, "sites": [["La", "4k", 0, 0, 0.2336], ["Pd", "2b", 0.5, 0, 0], ["Pd", "4e", 0.25, 0.25, 0], ["Pd", "4f", 0.25, 0.25, 0.5], ["Pd", "8n", 0, 0.3401, 0.2556], ["Al", "2c", 0.5, 0, 0.5]], "relaxed_in": "r²SCAN", "starting_structure": "a guess, made by putting other elements into another crystal's structure, and relaxing or resizing it with learned potentials"}, "ground_state": {"method": "r²SCAN", "program": "our DFT code", "energy_above_hull_meV_per_atom": 20, "magnetic_order": "none"}, "notes_on_the_results": {"notes": ["By Löwdin's projections, Al's p orbital along the axis of Vzz holds 0.60 electrons, and the two across it 0.79 each on average. These counts move charge from anions to cations, so they compare only between sites with like neighbours, and to about 0.03 electron. In our tests an imbalance of under 0.2 electron followed the gradient poorly.", "The gradient at Pd1, Pd2, Pd3 and Pd4 is what is left of large parts that cancel. In our repeats of gradients over 0.3 × 10²¹ V/m² that passed our other checks, our DFT code's and VASP's sizes differed by over a quarter at 3 of 36 sites of Pd and 12 of 55 of Pt.", "At La, Pd1, Pd2, Pd3 and Pd4, a coarser mesh of k-points may change the gradient by up to a quarter, or by 0.04 × 10²¹ V/m² where it is small.", "Where the asymmetry is near 1, Vzz's sign and axis say little."]}, "run_times": {"this_property": ["Our DFT code, r²SCAN single point with electric field gradients (12 atoms, 864 k-points): 17 s on 16 vCPUs (AMD EPYC).", "Our DFT code, r²SCAN single point with electric field gradients (12 atoms, 384 k-points): 39 s on 4 vCPUs (AMD EPYC).", "Our DFT code, r²SCAN single point (12 atoms, 384 k-points): 57 s on 4 vCPUs (Intel Xeon).", "Together these used 11 vCPU-minutes."]}}